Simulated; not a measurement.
{"formula": "Nd3NS3", "space_group": "Pnma", "property": "refractive index and optical absorption", "method": {"name": "r²SCAN by independent particles, moved to HSE06's gap, without excitons, local fields, phonons or spin–orbit coupling", "program": "our DFT code"}, "notes": ["The 4f electrons of Nd are held in the core, so every transition from or to them is missing, and the real crystal can absorb light below these onsets.", "The onsets share the error of HSE06's gap. In our tests on six semiconductors with 4f electrons in the core, HSE06's gap was narrower than the measured one, mostly an edge of absorption, by 0.35 eV on average and by up to 0.6.", "The remaining notes are on the crystal's structure and ground state.", "Nd is calculated as trivalent, with its 4f electrons held in the core, so their moment and levels are left out. Its PAW file is pslibrary's, regenerated with an added f projector that was set by agreement with VASP.", "The gap in r²SCAN is typically 20 to 30% too narrow, by our tests."], "structure": {"cell": {"a": 12.288, "b": 4.025, "c": 13.175}, "sites": [["Nd", "4c", 0.0432, 0.25, 0.148], ["Nd", "4c", 0.0788, 0.25, 0.6285], ["Nd", "4c", 0.2191, 0.25, 0.8651], ["N", "4c", 0.0434, 0.25, 0.798], ["S", "4c", 0.085, 0.25, 0.3939], ["S", "4c", 0.2719, 0.25, 0.1958], ["S", "4c", 0.3633, 0.25, 0.4946]], "relaxed_in": "r²SCAN", "starting_structure": "a calculated one from the Materials Project"}, "values": {"refractive_index_at_long_wavelengths": 2.55, "electronic_permittivity": 6.49, "refractive_index_at_589_nm": 2.74, "refractive_index_at_589_nm_by_polarisation": {"along a": 2.74, "along b": 2.74, "along c": 2.73}, "birefringence_at_long_wavelengths": 0.016, "birefringence_at_589_nm": 0.013, "abbe_number": null, "onset_of_direct_absorption_at_1_per_μm_eV": 2.61, "onset_above_band_gap_eV": 0.59, "onset_of_direct_absorption_at_10_per_μm_eV": 3.23, "direct_absorption_at_589_nm_per_μm": 0, "efficiency_of_an_ideal_solar_cell_0.5_μm_thick_by_direct_absorption_percent": 9.3}, "ground_state": {"method": "r²SCAN", "program": "our DFT code", "energy_above_hull_meV_per_atom": 0, "magnetic_order_without_4f_moments": "none"}, "notes_on_the_results": {"notes": ["Every transition is moved up by 0.50 eV, which makes the least direct gap 2.02 eV, as in HSE06. That is also its band gap.", "The transition across r²SCAN's least direct gap, at Γ, is forbidden or nearly so: its Kane energy 2|p|²/m is under 0.01 eV. The first transition at that point whose mean Kane energy is 1 eV or more lies 1.35 eV higher.", "Direct absorption that is under 1 per μm, but can still matter in a thick piece, begins at the least direct gap of 2.02 eV.", "Some polarisation reaches 1 per μm at 2.53 eV, and at 2.74 eV all of them do, a spread of 0.21 eV. By axis, it is first reached at 2.53 eV along a, 2.74 eV along b and 2.60 eV along c.", "Up to 9 eV, the mean ε₂, smoothed, has a peak of 9.8 at 5.7 eV.", "The mean index rises by 0.1989 from 656 to 486 nm, for an Abbe number of 8.7, which doesn't count, since the crystal absorbs at or near those wavelengths.", "Sunlight (AM1.5G) offers 14.2 mA/cm² above the band gap of 2.02 eV, of which a film 500 nm thick on a mirror, with no reflection at its front, absorbs 5.9. With only the radiative loss of a perfect absorber with that gap, a film's efficiency would be 9.3%."], "on_the_method": {"known_error": "We have no test with 4f electrons held in the core, and in our tests on 54 other crystals with direct gaps over 1.2 eV, it missed the refractive index measured below the gap by 3% on average."}}, "run_times": {"this_property": ["Our DFT code, HSE06 single point with band energies (28 atoms, 12 k-points, bands at 5 k-points): 4.5 min on 32 vCPUs (AMD EPYC).", "Our DFT code, r²SCAN single point with independent-particle optics (28 atoms, 32 k-points, 180 empty bands): 6.2 min on 16 vCPUs (AMD EPYC).", "Our DFT code, r²SCAN single point with independent-particle optics (28 atoms, 32 k-points, 1 k-point for the optics, 107 empty bands): 71 s on 4 vCPUs (AMD EPYC).", "Together these used 4.2 vCPU-hours."]}}